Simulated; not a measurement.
{"material": "amorphous SiO₂/largely crystalline HfO₂ with an oxide layer of 50% In and 50% Li", "family": "dipole layers between amorphous silica and largely crystalline hafnia", "design": {"dopant": "Li", "codopant": "In", "share": 50}, "added_cations_1e14_per_cm2": {"In": 3.63, "Li": 3.63}, "method": "Learned potentials made this structure. NEP89 quenched the two films, and PET-MAD relaxed them, and then, with every mass set to 25 u, melted the middle of the stack at 5000 K, held it at 3200 K for 4.5 ps, cooled it to 1400 K in 9 ps and then to 100 K, and relaxed it. r²SCAN at 500 eV (PAW, Γ point, dipole correction) then relaxed it for up to 12 steps, towards 0.12 eV/Å. Atoms tagged 0 stayed where the potentials put them, and those tagged 2 moved as one body. The undoped stacks' and crystalline oxides' values were calculated beforehand in the DFT code, with the same PAW files. A threshold shift is the vacuum step of a blank, which is the same stack with a layer of HfO₂, less this stack's.", "check_against_measurements": "This method missed its check: for six elements, differences between mean shifts were 0.32 V off, where 0.25 was allowed and predicting no change gives 0.44. That supports a large change's direction, and not its size. The other quantities are unchecked. No measured shift was compared for In. No measured shift was compared for Li.", "limits": "There is no silicon channel, gate metal or fixed charge, and the layer was put at the interface by hand. The potentials have no explicit long-range electrostatics. PET-MAD's energies favour large dipoles more than r²SCAN's do, so it probably exaggerates differences between layers. The slab's free faces can set its gap. The melt's height is fixed by an assumed volume for each oxide, which the added thickness mostly repeats.", "note": "This is one small glass. Its step scatters from glass to glass by 0.6 to 1.2 V, depending on the layer, so only the mean of many is a prediction. A state's shares are as the DFT code divides it among the atoms, and another division would give other shares.", "zero_of_the_shifts": "The blank only adds HfO₂ to HfO₂, which should shift nothing, yet its vacuum step lies 0.26 ± 0.05 V from that of the stack with no layer, for an unknown cause. So the zero of these shifts is unsure by about that much, and those from the blank were mostly more negative than the measured ones.", "threshold_shift_of_all_cells_V": {"mean": -0.662, "standard_error": 0.074, "cells": 127, "mean_from_the_stack_with_no_layer": -0.394}, "r2SCAN": {"vacuum_step_hafnia_less_silica_eV": -1.802, "slab_gap_eV": 2.229, "highest_filled_state_shares": {"O": 0.92, "Si": 0.04, "Hf": 0.0, "In": 0.0, "Li": 0.04}, "lowest_empty_state_shares": {"O": 0.54, "Si": 0.01, "Hf": 0.09, "In": 0.36, "Li": 0.0}, "threshold_shift_V": 0.506, "largest_force_left_eV_per_angstrom": 0.092, "dopants": {"In": {"effective_coordination_number": 4.32, "oxygen_bond_angstrom": 2.093, "share_of_its_oxygens_on_Si": 0.53, "share_of_its_oxygens_on_Hf": 0.8}, "Li": {"effective_coordination_number": 2.8, "oxygen_bond_angstrom": 1.911, "share_of_its_oxygens_on_Si": 1.0, "share_of_its_oxygens_on_Hf": 0.25}}, "Si_O_Si_bridges": 38, "oxygens_on_one_Si": 20, "O_O_bonds": 0}, "structure_from_the_learned_potentials": {"cell_angstrom": [10.5, 10.5, 28.0], "elements": "O O Si O O O O Si O O O Si O O O Si O Si Si O O O O O O O Si O Si Si O O O Si O O Si O Si O Si O O O O Si O O Si O Si O O O O Si O O Si O O Si Si O O Si Si O Si Si O O O O Hf O O O O O O O O O Hf Hf O Hf Hf O O Hf O Hf O O O Hf O Hf Hf O O O O O O Hf Hf O O O Hf Hf O O Hf O Hf O O Hf O O O Hf O O O O Hf Hf O Hf O O O Hf O O O O Hf Hf O In O In O Li Li In Li O O O O Li In O", "tags": "1000100110000110010010110010011010101111100110011111001110000100111100112212111222122212111221121121212122212211121212112222122111122211211121211111111111111111", "positions_angstrom": [[6.267, 9.108, 9.792], [10.329, 9.98, 5.33], [3.38, 1.358, 6.033], [6.757, 5.049, 8.227], [0.982, 9.436, 9.659], [6.169, 8.656, 5.529], [4.841, 9.188, 7.712], [3.807, 7.837, 12.434], [5.278, 2.073, 12.802], [3.032, 5.545, 5.104], [8.821, 7.913, 5.406], [7.364, 7.682, 6.073], [7.902, 3.769, 6.258], [0.3, 6.06, 12.116], [2.474, 2.544, 9.798], [0.332, 0.782, 6.148], [10.494, 8.426, 7.438], [3.867, 2.234, 9.053], [10.331, 9.633, 8.527], [9.469, 2.91, 8.254], [2.137, 4.306, 11.603], [4.723, 3.605, 8.854], [5.911, 5.157, 10.74], [6.896, 0.105, 8.062], [10.488, 4.592, 6.55], [1.016, 7.548, 5.139], [1.407, 3.652, 10.3], [3.54, 8.05, 5.767], [9.413, 3.357, 6.693], [6.165, 6.046, 12.073], [9.167, 3.949, 13.05], [0.295, 0.471, 7.751], [10.433, 3.118, 10.816], [10.304, 8.426, 5.808], [4.106, 8.656, 13.797], [1.853, 0.997, 5.712], [1.612, 9.546, 11.138], [5.224, 7.345, 11.872], [5.022, 1.868, 14.309], [0.189, 2.083, 13.258], [9.621, 2.611, 12.154], [9.912, 2.078, 5.826], [6.963, 6.157, 5.769], [7.134, 3.013, 9.891], [1.059, 4.704, 9.106], [3.625, 4.202, 5.871], [1.872, 6.428, 7.27], [1.444, 4.906, 14.175], [7.467, 9.12, 8.674], [4.739, 0.922, 9.644], [6.141, 4.182, 9.474], [1.952, 0.539, 11.601], [3.558, 1.579, 7.64], [3.666, 2.724, 5.181], [8.449, 1.59, 11.966], [5.448, 10.206, 8.846], [0.001, 7.531, 14.422], [4.324, 0.111, 5.566], [2.386, 6.914, 5.786], [5.187, 4.408, 6.238], [7.48, 7.823, 7.672], [0.262, 9.012, 13.686], [4.714, 9.126, 6.11], [2.556, 3.998, 7.094], [0.416, 8.923, 12.106], [1.716, 5.464, 12.659], [7.406, 2.108, 16.01], [3.759, 0.851, 14.724], [6.7, 4.818, 6.615], [1.29, 4.928, 7.506], [2.875, 6.557, 12.818], [8.905, 9.526, 9.252], [6.388, 5.683, 22.831], [1.138, 8.437, 21.071], [9.271, 5.944, 13.325], [1.13, 5.71, 20.879], [2.72, 0.084, 16.95], [9.904, 1.251, 18.958], [2.894, 4.403, 19.245], [4.642, 8.439, 21.059], [4.64, 0.464, 20.874], [6.388, 0.433, 22.827], [8.749, 1.923, 15.151], [2.886, 5.685, 22.825], [9.891, 9.557, 21.368], [8.136, 1.72, 22.464], [7.501, 6.996, 18.473], [8.137, 6.969, 22.461], [1.043, 0.161, 18.48], [7.631, 7.417, 15.512], [5.762, 5.226, 13.401], [4.638, 1.722, 22.458], [4.637, 3.188, 21.068], [3.097, 2.026, 16.542], [1.848, 4.694, 16.913], [9.888, 8.122, 22.896], [5.234, 6.104, 16.949], [8.305, 0.132, 18.72], [6.386, 8.124, 22.883], [9.253, 6.978, 19.146], [4.638, 6.974, 22.452], [10.009, 3.39, 17.104], [6.386, 2.874, 22.892], [6.487, 4.258, 19.208], [1.134, 3.185, 21.068], [9.885, 5.68, 22.831], [8.144, 8.434, 21.07], [9.336, 8.649, 16.046], [9.883, 4.304, 21.361], [9.884, 2.872, 22.888], [10.143, 7.04, 17.301], [2.787, 9.736, 19.28], [1.033, 3.844, 18.472], [2.884, 4.305, 21.361], [0.09, 9.87, 16.939], [2.891, 8.124, 22.882], [3.269, 9.164, 15.511], [9.891, 0.432, 22.84], [10.255, 3.262, 15.021], [4.608, 1.744, 17.873], [2.885, 2.873, 22.888], [2.891, 9.556, 21.357], [8.143, 0.458, 20.883], [4.639, 5.709, 20.875], [9.735, 9.069, 19.275], [1.136, 1.72, 22.46], [2.892, 0.432, 22.825], [7.112, 3.72, 16.21], [4.872, 9.118, 16.914], [6.377, 9.838, 19.22], [1.006, 6.128, 15.857], [6.388, 4.305, 21.362], [8.134, 3.181, 21.068], [1.135, 6.971, 22.46], [9.795, 4.825, 19.22], [9.654, 5.236, 15.218], [8.135, 5.708, 20.879], [4.53, 10.443, 18.557], [7.843, 9.459, 17.083], [1.814, 2.054, 18.183], [1.133, 0.462, 20.879], [7.584, 1.69, 17.586], [6.394, 9.557, 21.357], [6.482, 7.855, 16.989], [2.969, 8.651, 11.297], [2.007, 1.167, 13.504], [6.276, 1.287, 15.207], [8.19, 3.744, 18.161], [9.408, 9.692, 14.258], [8.473, 0.702, 13.633], [6.68, 2.11, 11.555], [5.617, 4.885, 15.32], [8.937, 3.793, 9.662], [7.733, 6.469, 12.236], [4.427, 3.152, 15.252], [1.515, 2.278, 15.32], [2.393, 7.506, 15.992], [8.024, 1.773, 8.751], [4.707, 5.128, 18.721], [1.575, 9.717, 14.331]]}, "structure_after_r2SCAN": {"cell_angstrom": [10.5, 10.5, 28.0], "elements": "O O Si O O O O Si O O O Si O O O Si O Si Si O O O O O O O Si O Si Si O O O Si O O Si O Si O Si O O O O Si O O Si O Si O O O O Si O O Si O O Si Si O O Si Si O Si Si O O O O Hf O O O O O O O O O Hf Hf O Hf Hf O O Hf O Hf O O O Hf O Hf Hf O O O O O O Hf Hf O O O Hf Hf O O Hf O Hf O O Hf O O O Hf O O O O Hf Hf O Hf O O O Hf O O O O Hf Hf O In O In O Li Li In Li O O O O Li In O", "tags": "1000100110000110010010110010011010101111100110011111001110000100111100112212111222122212111221121121212122212211121212112222122111122211211121211111111111111111", "positions_angstrom": [[6.271, 9.1, 9.794], [10.329, 9.98, 5.33], [3.38, 1.358, 6.033], [6.757, 5.049, 8.227], [0.981, 9.418, 9.647], [6.169, 8.656, 5.529], [4.841, 9.188, 7.712], [3.744, 7.786, 12.426], [5.214, 2.026, 12.809], [3.032, 5.545, 5.104], [8.821, 7.913, 5.406], [7.364, 7.682, 6.073], [7.902, 3.769, 6.258], [0.228, 6.01, 12.08], [2.472, 2.52, 9.792], [0.332, 0.782, 6.148], [10.494, 8.426, 7.438], [3.87, 2.23, 9.05], [10.331, 9.633, 8.527], [9.469, 2.91, 8.254], [2.093, 4.259, 11.603], [4.723, 3.605, 8.854], [5.876, 5.153, 10.723], [6.908, 0.099, 8.068], [10.488, 4.592, 6.55], [1.016, 7.548, 5.139], [1.385, 3.612, 10.285], [3.54, 8.05, 5.767], [9.413, 3.357, 6.693], [6.097, 6.015, 12.07], [9.106, 3.875, 13.004], [0.295, 0.471, 7.751], [10.414, 3.063, 10.793], [10.304, 8.426, 5.808], [4.034, 8.584, 13.8], [1.853, 0.997, 5.712], [1.582, 9.516, 11.13], [5.165, 7.316, 11.858], [4.953, 1.77, 14.31], [0.128, 2.007, 13.23], [9.577, 2.543, 12.111], [9.912, 2.078, 5.826], [6.963, 6.157, 5.769], [7.141, 3.025, 9.894], [1.054, 4.686, 9.105], [3.625, 4.202, 5.871], [1.872, 6.428, 7.27], [1.341, 4.867, 14.148], [7.476, 9.114, 8.68], [4.753, 0.921, 9.641], [6.138, 4.181, 9.466], [1.934, 0.505, 11.586], [3.558, 1.579, 7.64], [3.666, 2.724, 5.181], [8.406, 1.523, 11.898], [5.458, 10.197, 8.846], [-0.076, 7.468, 14.394], [4.324, 0.111, 5.566], [2.386, 6.914, 5.786], [5.187, 4.408, 6.238], [7.48, 7.823, 7.672], [0.182, 8.957, 13.665], [4.714, 9.126, 6.11], [2.556, 3.998, 7.094], [0.373, 8.901, 12.088], [1.642, 5.423, 12.635], [7.349, 1.984, 15.963], [3.695, 0.753, 14.726], [6.7, 4.818, 6.615], [1.29, 4.928, 7.506], [2.799, 6.517, 12.799], [8.912, 9.513, 9.263], [6.285, 5.498, 22.799], [1.035, 8.252, 21.039], [9.215, 5.862, 13.307], [1.026, 5.525, 20.847], [2.599, -0.022, 16.936], [9.802, 1.139, 18.989], [2.805, 4.223, 19.209], [4.539, 8.254, 21.027], [4.537, 0.279, 20.842], [6.285, 0.248, 22.795], [8.682, 1.819, 15.088], [2.782, 5.5, 22.793], [9.788, 9.372, 21.336], [8.033, 1.535, 22.432], [7.396, 6.85, 18.435], [8.034, 6.784, 22.429], [0.944, 0.056, 18.47], [7.523, 7.304, 15.484], [5.636, 5.187, 13.373], [4.535, 1.537, 22.426], [4.534, 3.003, 21.036], [3.017, 1.911, 16.541], [1.721, 4.628, 16.909], [9.785, 7.937, 22.864], [5.143, 5.962, 16.934], [8.226, -0.008, 18.684], [6.283, 7.94, 22.851], [9.144, 6.84, 19.1], [4.534, 6.789, 22.42], [9.918, 3.259, 17.072], [6.282, 2.689, 22.86], [6.394, 4.079, 19.178], [1.031, 3.0, 21.036], [9.782, 5.495, 22.799], [8.041, 8.249, 21.039], [9.208, 8.569, 15.994], [9.78, 4.119, 21.329], [9.781, 2.687, 22.857], [10.024, 6.965, 17.26], [2.686, 9.583, 19.251], [0.926, 3.728, 18.446], [2.781, 4.12, 21.329], [-0.106, 9.824, 16.953], [2.788, 7.939, 22.85], [3.175, 9.078, 15.498], [9.788, 0.247, 22.808], [10.185, 3.176, 14.996], [4.514, 1.61, 17.884], [2.782, 2.688, 22.856], [2.788, 9.372, 21.325], [8.04, 0.273, 20.851], [4.536, 5.524, 20.844], [9.625, 8.918, 19.254], [1.033, 1.536, 22.428], [2.789, 0.248, 22.793], [7.052, 3.596, 16.172], [4.763, 8.99, 16.897], [6.283, 9.682, 19.194], [0.896, 6.062, 15.848], [6.285, 4.121, 21.33], [8.031, 2.996, 21.036], [1.032, 6.786, 22.428], [9.689, 4.703, 19.18], [9.561, 5.147, 15.204], [8.032, 5.524, 20.847], [4.431, 10.3, 18.544], [7.715, 9.324, 17.06], [1.697, 1.94, 18.147], [1.03, 0.277, 20.847], [7.526, 1.549, 17.537], [6.291, 9.372, 21.325], [6.371, 7.72, 16.959], [2.927, 8.612, 11.294], [1.961, 1.117, 13.488], [6.212, 1.159, 15.179], [8.1, 3.607, 18.126], [9.305, 9.611, 14.217], [8.372, 0.604, 13.539], [6.624, 2.064, 11.528], [5.573, 4.774, 15.279], [8.936, 3.828, 9.645], [7.662, 6.422, 12.269], [4.374, 3.043, 15.274], [1.468, 2.235, 15.294], [2.274, 7.445, 15.979], [8.027, 1.777, 8.757], [4.618, 4.93, 18.679], [1.474, 9.671, 14.339]]}, "run_times": ["melt and quench of 2 cells with the learned potential PET-MAD, 64 runs (160 atoms): 4,083 to 8,524 s each on 4 vCPUs (AMD EPYC).", "r²SCAN relaxation, 127 runs (160 atoms): 105 to 904 s each on 16 vCPUs (AMD EPYC, Intel Xeon).", "HSE06 single point, 4 runs (160 atoms): 442 to 1,433 s each on 16 vCPUs (AMD EPYC, Intel Xeon)."]}